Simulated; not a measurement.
{"material": "Ni₂Si on InP(110)", "family": "semiconductors under one contact", "design": {"semiconductor": "InP", "face": "(110)", "contact": "Ni2Si"}, "name": "Ni₂Si on InP(110)", "semiconductor": "InP", "semiconductor_face": "(110)", "contact": "Ni2Si", "contact_structure": "Co₂Si type", "contact_space_group": "Pnma", "spin": "none, so any magnetic order is left out", "terminating_element": null, "segregated_element": null, "method": "Periodic cells of alternating semiconductor and contact, each with two interfaces and its own orientation of the contact, which takes the strain. The learned potential PET-MAD chose each cell's endings and arrangement. Our DFT code then relaxed all but the semiconductor's middle in r²SCAN (PAW, 480 eV). A barrier joins r²SCAN's Fermi level to the bulk's HSE06 band edges through the electrostatic potential in that middle, with spin–orbit coupling in the valence edge. It and the interface energy are means of the cell's two interfaces. The interface energy is against the bulk semiconductor and the strained contact, whose strain energy is the learned potential's, at the chemical potentials given, which are in the middle of any range that is left free, and against the pure element for any added atoms. That with no reservoir has each cell at the potentials that favour it least, of those that the two crystals allow. A relaxation has settled once its forces are under 0.12 eV/Å and the next step promises under 0.03 eV, or once they are under 0.35 eV/Å and two steps have gained under 0.03 eV.", "check_against_measurements": {"summary": "The calculated electron barriers were compared with 84 published values, for cleanly laid metals and a few silicides on 16 semiconductors, and their difference between two semiconductors under one contact was 0.42 eV off (root mean square), or 0.38 eV without two partly finished cases. Diamond, SiC, GaN and ZnO were then set aside, as their barriers had been 0.6 to 1.2 eV off in separate checks of changing the contact, and on the other eleven it was 0.30 eV off, against 0.58 eV for predicting none, with barriers that were 0.16 eV too low on average, and nearly 0.4 eV on ZnS, ZnTe and CdTe. The difference between two contacts on one III–V crystal was worse than predicting none, and so was that between two nitrides or other such compounds on Si or Ge. On Ge, counting a later comparison, six of the seven contacts that were calculated under 0.35 eV measure 0.49 to 0.60. The ordered alloys, InAs, GaSb, AlSb, AlP, BP, BAs, BeTe, CdSe, the polar faces of CdS, compound contacts on any of these but Si and Ge, hole barriers, interface energies and the effect of changing the face are unchecked.", "properties": {"electron barrier": {"bar": "missed, with an error in a change of 0.42 eV, against a bar of 0.40 and 1.50 for predicting no change, once two partly finished cases are counted", "least_change_taken_as_resolved": "0.45 eV"}}, "failed": {"a barrier's change between two contacts on one III–V crystal": "an error in a change of 0.22 eV, against a bar of 0.40 and 0.17 for predicting no change", "a barrier's change between two nitrides or other such compounds on Si or Ge": "an error in a change of 0.36 eV, against a bar of 0.40 and 0.26 for predicting no change"}}, "notes": ["every interface is clean and at 0 K; the search lets the outer 3 to 4 Å of each crystal mix, which for a reactive metal can take up most or all of the contact, as that may be only 11 Å thick", "the search is short and can miss the lowest arrangement, and the barriers have no image lowering or band bending", "the k-mesh is shifted to leave out the zone's centre, so states at a band's very edge aren't sampled; a negative barrier means that the Fermi level lies in the band, and its size is rough", "VASP supplied the band edges' small steps from the k-mesh to the true extrema, and the spin–orbit shift"], "caution": "Some of these results are doubtful; see the notes after them.", "electron_barrier_eV": 0.21, "hole_barrier_eV": 1.13, "hse06_band_gap_eV": 1.34, "interface_energy_J_per_m2": 1.31, "interface_energy_with_no_reservoir_J_per_m2": 1.5, "values_are": "means over the cells", "cells_without_a_result": 0, "barrier_standard_error_eV": 0.08, "barrier_standard_error_is": "from the 0.14 eV by which such a contact's cells usually scatter", "chemical_potentials_against_the_elements_eV": {"In": -0.38, "P": -0.38, "Ni": -0.4, "Si": -0.79}, "cells": [{"contact_face": "(001)", "contact_strains_percent": [3.6, -2.2], "area_angstrom2": 73.9, "formula": "In36Ni72P38Si32", "electron_barrier_eV": 0.34, "hole_barrier_eV": 1.0, "interface_energy_J_per_m2": 1.11, "rough_electron_barriers_at_the_semiconductors_upper_and_lower_faces_from_the_field_in_its_middle_eV": [0.41, 0.26], "k_mesh": [4, 4, 1], "largest_force_eV_per_angstrom": 0.066, "relaxation_settled": true, "thickest_mixed_layer_angstrom": 0.6, "contact_atoms": 104, "contact_atoms_over_3.6_angstrom_from_the_semiconductors": 72, "structure_from_the_learned_potential": {"lattice_angstrom": [[4.174, 5.904, 0.0], [-8.349, 5.904, 0.0], [2.439, 1.423, 40.451]], "species": ["Si", "Si", "Si", "Si", "Ni", "Ni", "Ni", "Ni", "Ni", "Ni", "Ni", "Ni", "Si", "Si", "Si", "Si", "Ni", "Ni", "Ni", "Ni", "Ni", "Ni", "Ni", "P", "P", "In", "In", "Ni", "P", "P", "In", "P", "In", "P", "In", "In", "P", "P", "In", "In", "In", "P", "P", "In", "In", "In", "P", "P", "P", "In", "In", "In", "P", "P", "P", "In", "In", "In", "P", "P", "P", "In", "In", "In", "P", "P", "P", "In", "In", "In", "P", "P", "P", "In", "In", "In", "P", "P", "P", "P", "In", "P", "In", "In", "P", "P", "In", "In", "P", "P", "In", "In", "P", "P", "In", "In", "P", "P", "Ni", "Ni", "Ni", "Ni", "Ni", "Ni", "Ni", "Ni", "Si", "Si", "Si", "Si", "Ni", "Ni", "Ni", "Ni", "Ni", "Ni", "Ni", "Ni", "Si", "Si", "Si", "Si", "Ni", "Ni", "Ni", "Ni", "Ni", "Ni", "Ni", "Ni", "Si", "Si", "Si", "Si", "Ni", "Ni", "Ni", "Ni", "Ni", "Ni", "Ni", "Ni", "Si", "Si", "Si", "Si", "Ni", "Ni", "Ni", "Ni", "Ni", "Ni", "Ni", "Ni", "Si", "Si", "Si", "Si", "Ni", "Ni", "Ni", "Ni", "Ni", "Ni", "Ni", "Ni", "Si", "Si", "Si", "Si", "Ni", "Ni", "Ni", "Ni", "Ni", "Ni", "Ni", "Ni"], "cartesian_positions_angstrom": [[-2.997, 9.85, -15.771], [-0.95, 3.989, -15.762], [1.118, 6.961, -15.728], [-5.145, 6.985, -15.692], [2.982, 5.633, -15.438], [0.945, 2.691, -15.403], [-1.14, 8.556, -15.373], [-3.266, 5.646, -15.314], [-1.408, 2.119, -14.594], [-3.502, 7.999, -14.491], [-5.816, 5.218, -14.458], [0.409, 5.216, -14.443], [0.513, 0.769, -14.188], [-1.608, 6.65, -14.06], [-3.945, 3.948, -14.025], [2.256, 3.942, -14.02], [-3.938, 10.341, -13.653], [0.485, 7.629, -13.553], [-1.772, 4.366, -13.524], [-5.718, 7.657, -13.385], [2.422, 6.113, -13.089], [-1.709, 8.87, -12.948], [0.38, 2.848, -12.965], [-3.824, 8.534, -12.376], [-1.704, 2.34, -12.302], [-5.194, 5.546, -11.904], [0.222, 5.32, -11.8], [-3.533, 3.437, -11.702], [-6.906, 7.555, -11.414], [-0.835, 7.715, -11.355], [-4.393, 11.44, -11.25], [-4.228, 4.582, -9.628], [-2.037, 3.049, -9.548], [0.065, 4.472, -9.372], [-1.996, 8.79, -9.303], [-6.306, 8.768, -9.278], [-4.176, 10.134, -9.155], [-2.094, 1.557, -7.421], [-4.147, 5.879, -7.353], [0.041, 5.923, -7.3], [4.12, 5.919, -7.259], [-6.271, 7.29, -7.241], [-2.061, 7.33, -7.244], [-2.087, 8.855, -5.218], [-6.262, 8.855, -5.218], [-2.087, 2.952, -5.218], [-4.174, 4.428, -5.218], [-4.174, 10.331, -5.218], [0.0, 4.428, -5.218], [-4.174, 5.904, -3.131], [-4.174, 11.807, -3.131], [0.0, 5.904, -3.131], [-2.087, 7.38, -3.131], [-6.262, 7.38, -3.131], [2.087, 7.38, -3.131], [-2.087, 8.855, -1.044], [-6.262, 8.855, -1.044], [-2.087, 2.952, -1.044], [-4.174, 4.428, -1.044], [-4.174, 10.331, -1.044], [0.0, 4.428, -1.044], [-4.174, 5.904, 1.044], [-8.349, 5.904, 1.044], [0.0, 5.904, 1.044], [-2.087, 7.38, 1.044], [-6.262, 7.38, 1.044], [2.087, 7.38, 1.044], [-2.087, 8.855, 3.131], [-6.262, 8.855, 3.131], [-2.087, 2.952, 3.131], [-4.174, 4.428, 3.131], [-4.174, 10.331, 3.131], [0.0, 4.428, 3.131], [-4.174, 5.904, 5.218], [-8.349, 5.904, 5.218], [0.0, 5.904, 5.218], [-2.087, 7.38, 5.218], [-6.262, 7.38, 5.218], [2.087, 7.38, 5.218], [-0.014, 4.285, 7.175], [-2.162, 8.929, 7.225], [-4.194, 4.379, 7.259], [-6.185, 8.895, 7.31], [-2.13, 2.873, 7.351], [-4.173, 10.48, 7.483], [-2.069, 7.228, 9.101], [0.016, 5.744, 9.196], [-4.216, 5.904, 9.272], [-6.2, 7.531, 9.481], [2.001, 7.332, 9.491], [0.062, 0.125, 9.772], [-2.089, 8.528, 11.203], [-4.555, 4.59, 11.402], [0.101, 4.38, 11.387], [-3.085, 2.291, 11.766], [-5.708, 8.236, 11.929], [-3.593, 11.185, 12.333], [-1.472, 5.451, 12.439], [-5.618, 5.696, 13.002], [-0.974, 3.188, 12.991], [0.719, 5.779, 13.048], [-3.512, 9.037, 13.134], [-3.328, 4.609, 13.337], [-1.487, 7.361, 13.56], [0.675, 1.322, 13.606], [2.942, 4.653, 13.619], [2.638, 6.882, 13.863], [-3.665, 6.824, 14.02], [-1.242, 9.556, 14.232], [0.908, 3.658, 14.227], [0.795, 8.133, 14.455], [-5.483, 8.104, 14.545], [-1.147, 5.065, 14.631], [-3.138, 10.915, 14.685], [-0.858, 2.594, 15.388], [-4.945, 5.588, 15.437], [1.324, 5.634, 15.414], [-2.918, 8.482, 15.468], [-2.732, 3.968, 15.76], [-4.763, 9.848, 15.811], [-0.589, 6.904, 15.79], [-6.855, 6.88, 15.842], [3.555, 6.186, 16.427], [-0.642, 9.136, 16.479], [1.443, 3.24, 16.465], [-2.713, 6.188, 16.44], [-2.699, 10.601, 17.138], [1.436, 7.683, 17.02], [-4.826, 7.664, 17.071], [-0.621, 4.701, 17.063], [1.492, 5.441, 17.676], [-2.684, 8.355, 17.722], [-0.605, 2.462, 17.664], [-4.742, 5.419, 17.704], [-4.993, 10.011, 18.076], [-0.801, 7.039, 18.068], [-7.084, 7.053, 18.092], [-2.878, 4.091, 18.06], [3.044, 6.539, 18.935], [-1.117, 9.48, 18.953], [0.948, 3.593, 18.928], [-3.197, 6.521, 18.959], [-3.439, 11.117, 19.326], [0.758, 8.157, 19.29], [-5.522, 8.172, 19.304], [-1.325, 5.2, 19.307], [0.786, 5.926, 19.929], [-3.39, 8.866, 19.947], [-1.305, 2.963, 19.93], [-5.478, 5.924, 19.934], [2.868, 4.454, 20.584], [-1.303, 7.388, 20.58], [0.774, 1.493, 20.584], [-3.384, 4.448, 20.572], [2.822, 6.699, 21.207], [-1.324, 9.621, 21.211], [0.73, 3.742, 21.186], [-3.415, 6.683, 21.226], [-3.198, 10.946, 21.574], [0.945, 8.019, 21.571], [-5.29, 8.006, 21.559], [-1.134, 5.062, 21.585], [1.262, 5.578, 22.43], [-2.881, 8.524, 22.464], [-0.825, 2.635, 22.449], [-4.975, 5.558, 22.432], [-4.752, 9.848, 22.804], [-0.601, 6.893, 22.838], [-6.857, 6.886, 22.784], [-2.697, 3.96, 22.819], [3.518, 6.197, 23.45], [-0.638, 9.123, 23.47], [1.464, 3.233, 23.389], [-2.718, 6.2, 23.486], [-2.708, 10.634, 24.11], [1.433, 7.655, 24.048], [-4.807, 7.643, 24.021], [-0.636, 4.73, 24.118]]}, "structure_relaxed_in_r2scan": {"lattice_angstrom": [[4.174, 5.904, 0.0], [-8.349, 5.904, 0.0], [2.458, 1.425, 40.442]], "species": ["Si", "Si", "Si", "Si", "Ni", "Ni", "Ni", "Ni", "Ni", "Ni", "Ni", "Ni", "Si", "Si", "Si", "Si", "Ni", "Ni", "Ni", "Ni", "Ni", "Ni", "Ni", "P", "P", "In", "In", "Ni", "P", "P", "In", "P", "In", "P", "In", "In", "P", "P", "In", "In", "In", "P", "P", "In", "In", "In", "P", "P", "P", "In", "In", "In", "P", "P", "P", "In", "In", "In", "P", "P", "P", "In", "In", "In", "P", "P", "P", "In", "In", "In", "P", "P", "P", "In", "In", "In", "P", "P", "P", "P", "In", "P", "In", "In", "P", "P", "In", "In", "P", "P", "In", "In", "P", "P", "In", "In", "P", "P", "Ni", "Ni", "Ni", "Ni", "Ni", "Ni", "Ni", "Ni", "Si", "Si", "Si", "Si", "Ni", "Ni", "Ni", "Ni", "Ni", "Ni", "Ni", "Ni", "Si", "Si", "Si", "Si", "Ni", "Ni", "Ni", "Ni", "Ni", "Ni", "Ni", "Ni", "Si", "Si", "Si", "Si", "Ni", "Ni", "Ni", "Ni", "Ni", "Ni", "Ni", "Ni", "Si", "Si", "Si", "Si", "Ni", "Ni", "Ni", "Ni", "Ni", "Ni", "Ni", "Ni", "Si", "Si", "Si", "Si", "Ni", "Ni", "Ni", "Ni", "Ni", "Ni", "Ni", "Ni", "Si", "Si", "Si", "Si", "Ni", "Ni", "Ni", "Ni", "Ni", "Ni", "Ni", "Ni"], "cartesian_positions_angstrom": [[-3.013, 9.861, -15.778], [-0.904, 3.954, -15.798], [1.163, 6.922, -15.773], [-5.145, 6.976, -15.708], [2.996, 5.604, -15.437], [0.969, 2.661, -15.41], [-1.174, 8.57, -15.38], [-3.275, 5.669, -15.313], [-1.382, 2.109, -14.632], [-3.525, 8.017, -14.51], [-5.808, 5.21, -14.475], [0.434, 5.179, -14.47], [0.501, 0.76, -14.195], [-1.62, 6.67, -14.053], [-3.942, 3.94, -14.056], [2.284, 3.914, -14.033], [-3.917, 10.336, -13.63], [0.499, 7.624, -13.674], [-1.758, 4.374, -13.583], [-5.756, 7.618, -13.397], [2.438, 6.095, -13.087], [-1.696, 8.847, -12.947], [0.375, 2.874, -12.964], [-3.812, 8.499, -12.374], [-1.72, 2.32, -12.37], [-5.172, 5.539, -11.91], [0.252, 5.319, -11.79], [-3.526, 3.398, -11.752], [-6.92, 7.562, -11.416], [-0.838, 7.675, -11.347], [-4.409, 11.456, -11.232], [-4.234, 4.643, -9.6], [-2.104, 3.07, -9.553], [0.036, 4.436, -9.369], [-1.961, 8.796, -9.307], [-6.316, 8.76, -9.272], [-4.168, 10.108, -9.165], [-2.11, 1.556, -7.421], [-4.149, 5.916, -7.334], [0.033, 5.909, -7.305], [4.114, 5.911, -7.277], [-6.286, 7.3, -7.227], [-2.053, 7.347, -7.236], [-2.087, 8.855, -5.218], [-6.262, 8.855, -5.218], [-2.087, 2.952, -5.218], [-4.174, 4.428, -5.218], [-4.174, 10.331, -5.218], [0.0, 4.428, -5.218], [-4.174, 5.904, -3.131], [-4.174, 11.807, -3.131], [0.0, 5.904, -3.131], [-2.087, 7.38, -3.131], [-6.262, 7.38, -3.131], [2.087, 7.38, -3.131], [-2.087, 8.855, -1.044], [-6.262, 8.855, -1.044], [-2.087, 2.952, -1.044], [-4.174, 4.428, -1.044], [-4.174, 10.331, -1.044], [0.0, 4.428, -1.044], [-4.174, 5.904, 1.044], [-8.349, 5.904, 1.044], [0.0, 5.904, 1.044], [-2.087, 7.38, 1.044], [-6.262, 7.38, 1.044], [2.087, 7.38, 1.044], [-2.087, 8.855, 3.131], [-6.262, 8.855, 3.131], [-2.087, 2.952, 3.131], [-4.174, 4.428, 3.131], [-4.174, 10.331, 3.131], [0.0, 4.428, 3.131], [-4.174, 5.904, 5.218], [-8.349, 5.904, 5.218], [0.0, 5.904, 5.218], [-2.087, 7.38, 5.218], [-6.262, 7.38, 5.218], [2.087, 7.38, 5.218], [-0.016, 4.284, 7.166], [-2.163, 8.932, 7.231], [-4.196, 4.388, 7.254], [-6.181, 8.893, 7.313], [-2.139, 2.874, 7.356], [-4.174, 10.487, 7.477], [-2.065, 7.222, 9.098], [0.017, 5.737, 9.191], [-4.229, 5.917, 9.269], [-6.209, 7.539, 9.487], [1.987, 7.339, 9.492], [0.054, 0.127, 9.79], [-2.098, 8.525, 11.199], [-4.554, 4.606, 11.405], [0.105, 4.364, 11.378], [-3.099, 2.27, 11.781], [-5.695, 8.257, 11.931], [-3.585, 11.175, 12.374], [-1.46, 5.436, 12.42], [-5.615, 5.726, 13.001], [-1.007, 3.171, 13.006], [0.738, 5.784, 13.05], [-3.496, 9.028, 13.131], [-3.348, 4.613, 13.364], [-1.467, 7.366, 13.567], [0.698, 1.34, 13.654], [2.956, 4.632, 13.669], [2.656, 6.865, 13.93], [-3.624, 6.812, 14.061], [-1.258, 9.564, 14.239], [0.884, 3.682, 14.218], [0.812, 8.14, 14.467], [-5.444, 8.09, 14.572], [-1.153, 5.08, 14.627], [-3.133, 10.919, 14.694], [-0.85, 2.621, 15.398], [-4.94, 5.579, 15.442], [1.295, 5.636, 15.427], [-2.904, 8.481, 15.474], [-2.705, 3.962, 15.771], [-4.722, 9.834, 15.846], [-0.586, 6.909, 15.785], [-6.822, 6.859, 15.867], [3.565, 6.185, 16.405], [-0.622, 9.133, 16.46], [1.46, 3.239, 16.45], [-2.709, 6.176, 16.439], [-2.7, 10.602, 17.194], [1.456, 7.673, 17.07], [-4.81, 7.667, 17.148], [-0.612, 4.702, 17.103], [1.528, 5.418, 17.654], [-2.648, 8.339, 17.703], [-0.573, 2.445, 17.639], [-4.724, 5.407, 17.689], [-5.001, 10.017, 18.098], [-0.795, 7.038, 18.061], [-7.086, 7.065, 18.104], [-2.877, 4.096, 18.06], [3.02, 6.564, 18.932], [-1.125, 9.493, 18.954], [0.924, 3.61, 18.932], [-3.218, 6.542, 18.96], [-3.488, 11.16, 19.335], [0.718, 8.189, 19.299], [-5.571, 8.21, 19.324], [-1.374, 5.239, 19.318], [0.757, 5.949, 19.887], [-3.413, 8.893, 19.899], [-1.332, 2.993, 19.89], [-5.502, 5.947, 19.889], [2.834, 4.471, 20.63], [-1.315, 7.422, 20.605], [0.752, 1.522, 20.632], [-3.407, 4.464, 20.604], [2.776, 6.733, 21.18], [-1.365, 9.659, 21.189], [0.673, 3.785, 21.168], [-3.436, 6.707, 21.205], [-3.212, 10.96, 21.556], [0.923, 8.04, 21.567], [-5.286, 8.01, 21.544], [-1.162, 5.1, 21.584], [1.258, 5.586, 22.415], [-2.862, 8.518, 22.447], [-0.833, 2.64, 22.427], [-4.954, 5.554, 22.416], [-4.716, 9.825, 22.805], [-0.57, 6.883, 22.862], [-6.805, 6.855, 22.791], [-2.657, 3.94, 22.832], [3.549, 6.184, 23.369], [-0.613, 9.13, 23.422], [1.484, 3.209, 23.314], [-2.7, 6.19, 23.44], [-2.689, 10.614, 24.085], [1.458, 7.642, 24.068], [-4.782, 7.642, 24.018], [-0.606, 4.722, 24.142]]}}, {"contact_face": "(010)", "contact_strains_percent": [-2.3, -2.7], "area_angstrom2": 98.6, "formula": "In48Ni97P47Si47", "electron_barrier_eV": 0.21, "hole_barrier_eV": 1.13, "interface_energy_J_per_m2": 1.45, "k_mesh": [4, 2, 1], "largest_force_eV_per_angstrom": 0.084, "relaxation_settled": true, "thickest_mixed_layer_angstrom": 0.5, "contact_atoms": 144, "contact_atoms_over_3.6_angstrom_from_the_semiconductors": 100, "structure_from_the_learned_potential": {"lattice_angstrom": [[8.349, 0.0, 0.0], [0.0, 11.807, 0.0], [-0.977, 1.33, 40.488]], "species": ["Ni", "Ni", "Ni", "Ni", "Ni", "Ni", "Ni", "Ni", "Ni", "Si", "Ni", "Si", "Si", "Si", "Ni", "Si", "Si", "Ni", "Ni", "Ni", "Ni", "Ni", "Si", "Ni", "Ni", "Ni", "Ni", "Ni", "Si", "Si", "Si", "Si", "Si", "Ni", "Ni", "Ni", "P", "Ni", "P", "P", "In", "In", "In", "In", "In", "P", "In", "In", "P", "P", "In", "P", "P", "P", "P", "In", "In", "In", "In", "P", "In", "In", "In", "In", "P", "P", "P", "P", "In", "In", "In", "In", "P", "P", "P", "P", "In", "In", "In", "In", "P", "P", "P", "P", "In", "In", "In", "In", "P", "P", "P", "P", "In", "In", "In", "In", "P", "P", "P", "P", "In", "In", "In", "In", "P", "P", "P", "P", "P", "In", "In", "P", "In", "In", "P", "P", "P", "P", "In", "In", "P", "In", "P", "In", "In", "In", "In", "In", "P", "P", "P", "Ni", "Ni", "Ni", "Si", "Ni", "Si", "Si", "Ni", "Si", "Ni", "Si", "Ni", "Ni", "P", "Ni", "Ni", "Ni", "Ni", "Ni", "Si", "Si", "Si", "Si", "Ni", "Ni", "Ni", "Si", "Ni", "Si", "Ni", "Ni", "Ni", "Ni", "Ni", "Ni", "Ni", "Si", "Si", "Si", "Si", "Si", "Si", "Ni", "Ni", "Ni", "Ni", "Ni", "Ni", "Ni", "Ni", "Ni", "Ni", "Ni", "Ni", "Ni", "Ni", "Ni", "Si", "Si", "Si", "Ni", "Ni", "Ni", "Ni", "Ni", "Ni", "Si", "Si", "Si", "Ni", "Ni", "Ni", "Si", "Si", "Si", "Si", "Si", "Si", "Ni", "Ni", "Ni", "Ni", "Ni", "Ni", "Ni", "Ni", "Ni", "Ni", "Ni", "Ni", "Ni", "Ni", "Ni", "Si", "Si", "Si", "Ni", "Ni", "Ni", "Ni", "Ni", "Ni", "Si", "Si", "Si", "Ni", "Ni", "Ni"], "cartesian_positions_angstrom": [[5.013, 6.259, -15.73], [7.96, 10.375, -15.682], [1.815, 3.12, -15.652], [2.428, 6.472, -15.665], [6.732, 4.52, -15.596], [7.79, 2.344, -15.547], [4.748, 10.925, -15.571], [5.259, 2.439, -15.566], [7.484, 7.021, -15.573], [3.763, 4.307, -15.559], [2.282, 10.34, -15.48], [0.623, 5.106, -15.465], [6.178, 8.972, -15.417], [1.04, 8.38, -15.388], [1.073, 0.621, -15.397], [6.606, 0.446, -15.364], [3.361, 1.068, -15.34], [3.909, 8.5, -15.326], [3.652, 2.745, -13.754], [2.241, 4.697, -13.748], [5.118, 4.845, -13.726], [5.662, 7.405, -13.714], [3.53, 6.666, -13.722], [8.149, 3.78, -13.63], [6.475, 10.666, -13.644], [7.807, 8.674, -13.643], [4.962, 0.704, -13.609], [0.98, 6.798, -13.646], [7.183, 5.847, -13.636], [0.45, 10.764, -13.632], [1.472, 2.245, -13.611], [4.068, 10.164, -13.549], [6.094, 2.802, -13.445], [1.985, 9.161, -13.345], [2.372, 0.085, -13.302], [7.881, 1.112, -13.266], [6.057, 8.965, -12.21], [3.955, 8.272, -12.203], [1.9, 7.701, -11.702], [6.304, 1.341, -11.646], [3.781, 4.527, -11.68], [0.714, 5.184, -11.604], [3.9, 0.17, -11.266], [0.838, 0.571, -11.101], [6.291, 9.076, -9.603], [0.066, 10.511, -9.452], [6.307, 2.875, -9.479], [2.024, 8.895, -9.396], [0.052, 4.358, -9.336], [4.122, 10.396, -9.309], [1.984, 2.596, -9.341], [4.089, 4.15, -9.257], [6.268, 7.466, -7.489], [2.091, 7.374, -7.342], [6.297, 1.482, -7.322], [4.198, 5.922, -7.34], [8.328, 5.938, -7.311], [8.336, 11.776, -7.266], [4.205, 0.035, -7.232], [2.078, 1.386, -7.151], [2.087, 2.952, -5.218], [2.087, 8.855, -5.218], [6.262, 2.952, -5.218], [6.262, 8.855, -5.218], [0.0, 10.331, -5.218], [0.0, 4.428, -5.218], [4.174, 10.331, -5.218], [4.174, 4.428, -5.218], [4.174, 5.904, -3.131], [4.174, 0.0, -3.131], [0.0, 5.904, -3.131], [0.0, 0.0, -3.131], [2.087, 1.476, -3.131], [2.087, 7.38, -3.131], [6.262, 1.476, -3.131], [6.262, 7.38, -3.131], [6.262, 8.855, -1.044], [6.262, 2.952, -1.044], [2.087, 8.855, -1.044], [2.087, 2.952, -1.044], [4.174, 4.428, -1.044], [4.174, 10.331, -1.044], [0.0, 4.428, -1.044], [0.0, 10.331, -1.044], [0.0, 0.0, 1.044], [0.0, 5.904, 1.044], [4.174, 0.0, 1.044], [4.174, 5.904, 1.044], [6.262, 7.38, 1.044], [6.262, 1.476, 1.044], [2.087, 7.38, 1.044], [2.087, 1.476, 1.044], [2.087, 2.952, 3.131], [2.087, 8.855, 3.131], [6.262, 2.952, 3.131], [6.262, 8.855, 3.131], [0.0, 10.331, 3.131], [0.0, 4.428, 3.131], [4.174, 10.331, 3.131], [4.174, 4.428, 3.131], [4.174, 5.904, 5.218], [4.174, 0.0, 5.218], [0.0, 5.904, 5.218], [0.0, 0.0, 5.218], [2.087, 1.476, 5.218], [2.087, 7.38, 5.218], [6.262, 1.476, 5.218], [6.262, 7.38, 5.218], [4.177, 4.312, 7.14], [2.068, 2.94, 7.239], [2.083, 8.917, 7.303], [8.337, 4.389, 7.295], [6.251, 8.906, 7.307], [6.263, 2.894, 7.299], [4.174, 10.388, 7.402], [8.339, 10.413, 7.466], [6.168, 7.163, 9.213], [2.188, 7.25, 9.271], [4.154, 5.51, 9.334], [0.027, 5.878, 9.355], [2.112, 1.63, 9.39], [4.124, 0.074, 9.519], [6.198, 1.612, 9.504], [8.338, 0.207, 9.547], [2.771, 3.502, 11.026], [5.895, 3.546, 11.241], [5.734, 7.545, 11.623], [2.409, 7.959, 11.648], [0.012, 4.69, 11.696], [3.57, 10.859, 11.897], [0.093, 11.672, 12.098], [1.542, 4.061, 13.187], [4.282, 3.362, 13.278], [1.943, 11.647, 13.307], [5.198, 9.997, 13.395], [4.295, 0.508, 13.394], [8.009, 6.168, 13.472], [0.166, 9.853, 13.473], [7.287, 3.742, 13.514], [6.034, 1.851, 13.556], [6.791, 11.55, 13.547], [2.522, 2.003, 13.6], [4.091, 7.392, 13.603], [0.201, 1.57, 13.646], [3.288, 5.36, 13.646], [2.931, 9.51, 13.647], [6.786, 8.282, 13.693], [5.723, 5.618, 13.71], [1.067, 7.874, 13.734], [1.548, 5.894, 15.186], [0.47, 3.266, 15.259], [5.583, 3.953, 15.338], [3.246, 11.109, 15.335], [-0.037, 0.052, 15.444], [2.681, 3.722, 15.39], [4.361, 2.007, 15.434], [4.735, 9.121, 15.443], [2.708, 7.954, 15.435], [1.289, 9.866, 15.473], [5.914, 7.124, 15.492], [7.112, 9.926, 15.497], [7.494, 5.207, 15.535], [6.96, 1.955, 15.579], [5.442, 11.68, 15.553], [1.92, 1.187, 15.599], [4.082, 5.804, 15.616], [8.14, 7.712, 15.707], [2.736, 5.561, 17.367], [5.578, 1.628, 17.38], [0.024, 9.472, 17.387], [8.16, 6.274, 17.429], [2.589, 2.439, 17.371], [5.32, 10.311, 17.361], [4.088, 7.508, 17.396], [6.901, 3.582, 17.434], [1.307, 11.408, 17.446], [1.577, 7.729, 17.391], [4.362, 3.84, 17.313], [7.132, 11.703, 17.405], [0.916, 4.265, 17.271], [3.666, 0.38, 17.336], [6.406, 8.311, 17.398], [3.06, 9.716, 17.321], [5.867, 5.796, 17.425], [0.31, 1.847, 17.4], [4.035, 5.746, 19.263], [6.832, 1.819, 19.288], [1.264, 9.681, 19.3], [2.819, 7.962, 19.267], [5.578, 4.025, 19.268], [0.042, 0.107, 19.297], [1.472, 6.011, 19.252], [4.282, 2.117, 19.25], [7.063, 9.987, 19.284], [4.712, 9.201, 19.261], [7.48, 5.233, 19.319], [1.958, 1.31, 19.283], [5.81, 7.156, 19.28], [0.272, 3.219, 19.256], [3.047, 11.071, 19.249], [2.515, 3.806, 19.254], [5.295, 11.694, 19.257], [8.073, 7.742, 19.242], [2.758, 5.572, 21.14], [5.533, 1.642, 21.171], [-0.016, 9.537, 21.186], [8.093, 6.395, 21.163], [2.527, 2.462, 21.186], [5.317, 10.334, 21.148], [4.084, 7.51, 21.148], [6.859, 3.555, 21.184], [1.304, 11.448, 21.204], [1.509, 7.801, 21.11], [4.303, 3.856, 21.162], [7.095, 11.74, 21.168], [0.85, 4.35, 21.164], [3.626, 0.424, 21.146], [6.43, 8.306, 21.142], [3.051, 9.741, 21.19], [5.836, 5.795, 21.18], [0.283, 1.86, 21.177], [4.028, 5.76, 23.021], [6.774, 1.839, 23.105], [1.214, 9.766, 23.134], [2.755, 8.052, 22.98], [5.57, 4.047, 23.053], [0.027, 0.144, 23.062], [1.485, 6.077, 22.985], [4.255, 2.104, 23.044], [7.044, 9.986, 23.049], [4.686, 9.265, 23.072], [7.478, 5.294, 23.072], [1.906, 1.398, 23.136], [5.786, 7.22, 23.037], [0.209, 3.218, 23.063], [3.004, 11.135, 23.097], [2.498, 3.824, 23.086], [5.27, 11.689, 22.995], [8.063, 7.774, 23.011]]}, "structure_relaxed_in_r2scan": {"lattice_angstrom": [[8.349, 0.0, 0.0], [0.0, 11.807, 0.0], [-1.0, 1.322, 40.499]], "species": ["Ni", "Ni", "Ni", "Ni", "Ni", "Ni", "Ni", "Ni", "Ni", "Si", "Ni", "Si", "Si", "Si", "Ni", "Si", "Si", "Ni", "Ni", "Ni", "Ni", "Ni", "Si", "Ni", "Ni", "Ni", "Ni", "Ni", "Si", "Si", "Si", "Si", "Si", "Ni", "Ni", "Ni", "P", "Ni", "P", "P", "In", "In", "In", "In", "In", "P", "In", "In", "P", "P", "In", "P", "P", "P", "P", "In", "In", "In", "In", "P", "In", "In", "In", "In", "P", "P", "P", "P", "In", "In", "In", "In", "P", "P", "P", "P", "In", "In", "In", "In", "P", "P", "P", "P", "In", "In", "In", "In", "P", "P", "P", "P", "In", "In", "In", "In", "P", "P", "P", "P", "In", "In", "In", "In", "P", "P", "P", "P", "P", "In", "In", "P", "In", "In", "P", "P", "P", "P", "In", "In", "P", "In", "P", "In", "In", "In", "In", "In", "P", "P", "P", "Ni", "Ni", "Ni", "Si", "Ni", "Si", "Si", "Ni", "Si", "Ni", "Si", "Ni", "Ni", "P", "Ni", "Ni", "Ni", "Ni", "Ni", "Si", "Si", "Si", "Si", "Ni", "Ni", "Ni", "Si", "Ni", "Si", "Ni", "Ni", "Ni", "Ni", "Ni", "Ni", "Ni", "Si", "Si", "Si", "Si", "Si", "Si", "Ni", "Ni", "Ni", "Ni", "Ni", "Ni", "Ni", "Ni", "Ni", "Ni", "Ni", "Ni", "Ni", "Ni", "Ni", "Si", "Si", "Si", "Ni", "Ni", "Ni", "Ni", "Ni", "Ni", "Si", "Si", "Si", "Ni", "Ni", "Ni", "Si", "Si", "Si", "Si", "Si", "Si", "Ni", "Ni", "Ni", "Ni", "Ni", "Ni", "Ni", "Ni", "Ni", "Ni", "Ni", "Ni", "Ni", "Ni", "Ni", "Si", "Si", "Si", "Ni", "Ni", "Ni", "Ni", "Ni", "Ni", "Si", "Si", "Si", "Ni", "Ni", "Ni"], "cartesian_positions_angstrom": [[5.002, 6.227, -15.75], [7.982, 10.382, -15.704], [1.855, 3.125, -15.69], [2.435, 6.477, -15.665], [6.773, 4.545, -15.646], [7.802, 2.346, -15.544], [4.78, 10.901, -15.591], [5.279, 2.462, -15.575], [7.496, 7.04, -15.607], [3.793, 4.286, -15.537], [2.296, 10.334, -15.464], [0.639, 5.09, -15.463], [6.203, 8.984, -15.442], [1.072, 8.381, -15.375], [1.117, 0.638, -15.442], [6.622, 0.448, -15.35], [3.39, 1.053, -15.357], [3.94, 8.493, -15.352], [3.649, 2.745, -13.755], [2.177, 4.664, -13.749], [5.241, 4.818, -13.719], [5.699, 7.397, -13.779], [3.589, 6.583, -13.761], [8.037, 3.781, -13.592], [6.503, 10.678, -13.64], [7.819, 8.691, -13.648], [4.928, 0.668, -13.621], [1.025, 6.829, -13.642], [7.254, 5.897, -13.644], [0.456, 10.822, -13.667], [1.424, 2.304, -13.654], [4.037, 10.166, -13.583], [6.041, 2.736, -13.387], [1.941, 9.217, -13.268], [2.341, 0.152, -13.287], [7.854, 1.153, -13.239], [6.03, 8.963, -12.248], [3.961, 8.225, -12.29], [1.933, 7.696, -11.68], [6.306, 1.304, -11.593], [3.78, 4.558, -11.713], [0.741, 5.192, -11.611], [3.91, 0.131, -11.276], [0.819, 0.578, -11.084], [6.27, 9.077, -9.628], [0.042, 10.51, -9.449], [6.292, 2.88, -9.483], [1.992, 8.892, -9.382], [0.031, 4.366, -9.347], [4.092, 10.383, -9.299], [1.95, 2.613, -9.349], [4.076, 4.148, -9.286], [6.253, 7.472, -7.484], [2.082, 7.368, -7.327], [6.287, 1.486, -7.313], [4.194, 5.913, -7.351], [8.311, 5.94, -7.312], [8.329, 11.779, -7.269], [4.196, 0.037, -7.239], [2.069, 1.393, -7.148], [2.087, 2.952, -5.218], [2.087, 8.855, -5.218], [6.262, 2.952, -5.218], [6.262, 8.855, -5.218], [0.0, 10.331, -5.218], [0.0, 4.428, -5.218], [4.174, 10.331, -5.218], [4.174, 4.428, -5.218], [4.174, 5.904, -3.131], [4.174, 0.0, -3.131], [0.0, 5.904, -3.131], [0.0, 0.0, -3.131], [2.087, 1.476, -3.131], [2.087, 7.38, -3.131], [6.262, 1.476, -3.131], [6.262, 7.38, -3.131], [6.262, 8.855, -1.044], [6.262, 2.952, -1.044], [2.087, 8.855, -1.044], [2.087, 2.952, -1.044], [4.174, 4.428, -1.044], [4.174, 10.331, -1.044], [0.0, 4.428, -1.044], [0.0, 10.331, -1.044], [0.0, 0.0, 1.044], [0.0, 5.904, 1.044], [4.174, 0.0, 1.044], [4.174, 5.904, 1.044], [6.262, 7.38, 1.044], [6.262, 1.476, 1.044], [2.087, 7.38, 1.044], [2.087, 1.476, 1.044], [2.087, 2.952, 3.131], [2.087, 8.855, 3.131], [6.262, 2.952, 3.131], [6.262, 8.855, 3.131], [0.0, 10.331, 3.131], [0.0, 4.428, 3.131], [4.174, 10.331, 3.131], [4.174, 4.428, 3.131], [4.174, 5.904, 5.218], [4.174, 0.0, 5.218], [0.0, 5.904, 5.218], [0.0, 0.0, 5.218], [2.087, 1.476, 5.218], [2.087, 7.38, 5.218], [6.262, 1.476, 5.218], [6.262, 7.38, 5.218], [4.169, 4.326, 7.137], [2.068, 2.939, 7.25], [2.076, 8.935, 7.295], [8.336, 4.399, 7.293], [6.254, 8.902, 7.317], [6.257, 2.908, 7.3], [4.177, 10.396, 7.392], [8.331, 10.43, 7.452], [6.155, 7.16, 9.233], [2.153, 7.3, 9.265], [4.098, 5.563, 9.323], [0.025, 5.894, 9.364], [2.112, 1.651, 9.413], [4.115, 0.082, 9.52], [6.185, 1.633, 9.503], [8.332, 0.232, 9.546], [2.801, 3.549, 11.014], [5.927, 3.538, 11.27], [5.702, 7.548, 11.644], [2.419, 8.033, 11.643], [0.065, 4.737, 11.71], [3.541, 10.804, 11.877], [0.088, 11.654, 12.097], [1.572, 4.026, 13.18], [4.296, 3.337, 13.264], [1.965, 11.665, 13.282], [5.213, 9.96, 13.424], [4.33, 0.431, 13.356], [8.018, 6.156, 13.503], [0.185, 9.858, 13.469], [7.311, 3.747, 13.506], [6.042, 1.835, 13.6], [6.79, 11.534, 13.56], [2.558, 1.987, 13.632], [4.061, 7.365, 13.613], [0.2, 1.562, 13.63], [3.293, 5.324, 13.662], [2.945, 9.506, 13.692], [6.818, 8.285, 13.686], [5.718, 5.604, 13.697], [1.061, 7.884, 13.733], [1.55, 5.898, 15.173], [0.462, 3.279, 15.248], [5.587, 3.938, 15.336], [3.208, 11.125, 15.336], [-0.031, 0.044, 15.437], [2.674, 3.71, 15.407], [4.376, 1.999, 15.417], [4.736, 9.111, 15.478], [2.711, 7.953, 15.448], [1.269, 9.822, 15.507], [5.895, 7.129, 15.463], [7.124, 9.921, 15.514], [7.48, 5.194, 15.55], [6.981, 1.926, 15.619], [5.413, 11.65, 15.563], [1.905, 1.192, 15.622], [4.092, 5.787, 15.621], [8.126, 7.677, 15.709], [2.729, 5.527, 17.355], [5.569, 1.586, 17.376], [0.007, 9.436, 17.397], [8.214, 6.25, 17.426], [2.639, 2.431, 17.373], [5.365, 10.296, 17.37], [4.061, 7.471, 17.422], [6.873, 3.549, 17.451], [1.284, 11.372, 17.458], [1.575, 7.758, 17.397], [4.375, 3.863, 17.324], [7.139, 11.715, 17.407], [0.906, 4.247, 17.276], [3.653, 0.377, 17.347], [6.395, 8.292, 17.389], [3.105, 9.732, 17.331], [5.915, 5.816, 17.426], [0.35, 1.855, 17.428], [4.026, 5.716, 19.258], [6.824, 1.798, 19.288], [1.252, 9.657, 19.302], [2.824, 8.014, 19.27], [5.59, 4.075, 19.271], [0.049, 0.156, 19.297], [1.505, 6.055, 19.251], [4.318, 2.165, 19.25], [7.093, 10.027, 19.283], [4.734, 9.203, 19.272], [7.507, 5.234, 19.322], [1.989, 1.299, 19.276], [5.753, 7.16, 19.275], [0.219, 3.229, 19.265], [3.003, 11.066, 19.253], [2.454, 3.786, 19.264], [5.242, 11.679, 19.266], [8.017, 7.722, 19.239], [2.75, 5.521, 21.144], [5.524, 1.595, 21.177], [-0.027, 9.494, 21.19], [8.146, 6.394, 21.164], [2.583, 2.448, 21.182], [5.377, 10.318, 21.152], [4.046, 7.462, 21.152], [6.827, 3.508, 21.19], [1.274, 11.405, 21.196], [1.516, 7.833, 21.117], [4.316, 3.877, 21.166], [7.104, 11.766, 21.168], [0.821, 4.359, 21.176], [3.604, 0.425, 21.148], [6.411, 8.294, 21.134], [3.107, 9.76, 21.194], [5.884, 5.809, 21.181], [0.342, 1.878, 21.177], [4.025, 5.746, 23.025], [6.762, 1.826, 23.113], [1.193, 9.779, 23.148], [2.742, 8.124, 22.992], [5.576, 4.087, 23.066], [0.032, 0.192, 23.066], [1.532, 6.122, 22.985], [4.291, 2.132, 23.056], [7.066, 10.014, 23.03], [4.71, 9.25, 23.062], [7.506, 5.288, 23.059], [1.949, 1.372, 23.111], [5.763, 7.224, 23.027], [0.178, 3.213, 23.066], [2.986, 11.127, 23.101], [2.47, 3.805, 23.06], [5.242, 11.675, 22.974], [8.034, 7.76, 23.004]]}}, {"contact_face": "(010)", "contact_strains_percent": [3.6, 3.2], "area_angstrom2": 73.9, "formula": "In38Ni64P39Si32", "electron_barrier_eV": 0.09, "hole_barrier_eV": 1.25, "interface_energy_J_per_m2": 1.37, "rough_electron_barriers_at_the_semiconductors_upper_and_lower_faces_from_the_field_in_its_middle_eV": [0.15, 0.02], "k_mesh": [4, 4, 1], "largest_force_eV_per_angstrom": 0.108, "relaxation_settled": true, "thickest_mixed_layer_angstrom": 0.2, "contact_atoms": 96, "contact_atoms_over_3.6_angstrom_from_the_semiconductors": 62, "structure_from_the_learned_potential": {"lattice_angstrom": [[4.174, 5.904, 0.0], [-8.349, 5.904, 0.0], [4.791, -1.976, 41.212]], "species": ["Ni", "Ni", "Ni", "Ni", "Ni", "Ni", "Si", "Si", "Ni", "Ni", "Si", "Si", "Si", "Ni", "Si", "Si", "Ni", "Ni", "Ni", "Ni", "Ni", "Si", "Ni", "In", "P", "P", "P", "In", "In", "P", "In", "In", "In", "P", "P", "P", "In", "P", "P", "In", "In", "In", "In", "In", "P", "P", "P", "In", "In", "In", "P", "P", "P", "In", "In", "In", "P", "P", "P", "In", "In", "In", "P", "P", "P", "In", "In", "In", "P", "P", "P", "In", "In", "In", "P", "P", "P", "P", "P", "In", "In", "In", "P", "In", "In", "P", "P", "In", "P", "P", "P", "In", "In", "In", "P", "In", "In", "Ni", "P", "P", "P", "Ni", "Ni", "Ni", "Si", "Ni", "Si", "Ni", "Si", "Si", "Ni", "Ni", "Ni", "Ni", "Si", "Ni", "Si", "Si", "Ni", "Ni", "Ni", "Ni", "Si", "Ni", "Ni", "Ni", "Ni", "Si", "Si", "Si", "Si", "Ni", "Ni", "Ni", "Ni", "Ni", "Ni", "Si", "Si", "Si", "Si", "Ni", "Ni", "Ni", "Ni", "Ni", "Ni", "Ni", "Ni", "Ni", "Ni", "Si", "Si", "Si", "Si", "Ni", "Ni", "Ni", "Ni", "Ni", "Ni", "Si", "Si", "Si", "Si", "Ni", "Ni", "Ni", "Ni", "Ni", "Ni", "Ni", "Ni"], "cartesian_positions_angstrom": [[-0.895, 6.345, -15.212], [-2.644, 8.255, -15.196], [1.506, 5.316, -15.179], [-0.502, 3.504, -15.162], [-3.969, 11.56, -15.134], [-0.016, 8.795, -15.185], [-2.119, 1.829, -15.157], [-2.908, 4.852, -15.138], [-4.58, 6.513, -15.105], [-5.146, 9.123, -15.079], [-6.053, 4.642, -15.062], [1.174, 1.892, -15.023], [3.049, 4.901, -13.468], [-0.615, 1.415, -13.445], [-0.694, 4.965, -13.431], [-1.188, 8.054, -13.42], [0.768, 6.985, -13.371], [-6.348, 6.263, -13.346], [-2.428, 3.444, -13.344], [-2.685, 6.219, -13.329], [1.193, 3.595, -13.287], [-4.524, 7.838, -13.225], [-3.196, 9.779, -13.235], [-4.473, 4.777, -12.181], [-6.39, 8.005, -11.827], [-2.704, 8.001, -11.784], [-1.994, 1.805, -11.735], [-7.992, 5.81, -11.392], [0.864, 5.444, -11.319], [-4.24, 4.435, -9.549], [-2.113, 3.024, -9.484], [-6.164, 8.788, -9.367], [-2.125, 8.861, -9.337], [-4.163, 10.41, -9.268], [0.07, 4.367, -9.233], [-2.087, 1.551, -7.364], [-4.178, 5.818, -7.355], [-2.106, 7.327, -7.322], [-6.214, 7.341, -7.297], [0.037, 5.949, -7.249], [-0.02, 0.078, -7.222], [-2.087, 8.855, -5.218], [-6.262, 8.855, -5.218], [-2.087, 2.952, -5.218], [-4.174, 4.428, -5.218], [-4.174, 10.331, -5.218], [0.0, 4.428, -5.218], [-4.174, 5.904, -3.131], [-4.174, 11.807, -3.131], [0.0, 5.904, -3.131], [-2.087, 7.38, -3.131], [-6.262, 7.38, -3.131], [2.087, 7.38, -3.131], [-2.087, 8.855, -1.044], [-6.262, 8.855, -1.044], [-2.087, 2.952, -1.044], [-4.174, 4.428, -1.044], [-4.174, 10.331, -1.044], [0.0, 4.428, -1.044], [-4.174, 5.904, 1.044], [-8.349, 5.904, 1.044], [0.0, 5.904, 1.044], [-2.087, 7.38, 1.044], [-6.262, 7.38, 1.044], [2.087, 7.38, 1.044], [-2.087, 8.855, 3.131], [-6.262, 8.855, 3.131], [-2.087, 2.952, 3.131], [-4.174, 4.428, 3.131], [-4.174, 10.331, 3.131], [0.0, 4.428, 3.131], [-4.174, 5.904, 5.218], [-8.349, 5.904, 5.218], [0.0, 5.904, 5.218], [-2.087, 7.38, 5.218], [-6.262, 7.38, 5.218], [2.087, 7.38, 5.218], [-0.01, 4.408, 7.276], [-4.185, 10.31, 7.287], [-6.27, 8.851, 7.286], [-2.111, 2.95, 7.301], [-2.075, 8.85, 7.325], [-4.168, 4.444, 7.342], [-0.017, 5.928, 9.303], [4.121, 5.912, 9.328], [-6.265, 7.284, 9.309], [2.052, 7.402, 9.438], [-4.146, 5.874, 9.477], [-2.073, 7.41, 9.464], [0.029, 4.235, 11.228], [-4.195, 10.212, 11.311], [-6.223, 8.636, 11.424], [-2.269, 3.064, 11.477], [-1.961, 8.917, 11.573], [-4.191, 4.702, 11.741], [0.459, 5.401, 13.342], [-4.408, 11.337, 13.5], [-3.992, 5.911, 13.64], [-5.958, 7.289, 13.66], [-2.878, 2.094, 13.828], [-2.414, 7.613, 13.824], [-0.471, 7.203, 15.042], [-4.26, 7.748, 15.171], [2.132, 6.322, 15.227], [-2.186, 5.563, 15.182], [-3.647, 3.773, 15.202], [-5.507, 5.397, 15.258], [-7.457, 6.759, 15.326], [1.936, 2.992, 15.384], [-1.366, 2.739, 15.363], [-2.163, 9.164, 15.386], [0.101, 4.39, 15.512], [-4.529, 10.217, 15.726], [-2.018, 7.061, 17.032], [3.611, 6.116, 17.107], [-4.065, 5.533, 17.036], [0.248, 6.043, 17.081], [-0.618, 8.987, 17.069], [-2.699, 2.075, 17.112], [0.085, 2.489, 17.17], [-6.74, 5.02, 17.144], [-5.784, 7.504, 17.194], [-3.65, 8.744, 17.147], [-1.74, 4.437, 17.163], [1.912, 4.462, 17.213], [2.157, 6.332, 18.951], [-2.024, 9.188, 18.909], [-1.437, 2.786, 18.922], [-5.476, 5.686, 18.901], [1.758, 2.912, 18.904], [-2.281, 5.789, 18.928], [0.095, 4.576, 18.915], [-3.919, 7.401, 18.926], [-4.496, 10.141, 18.834], [-0.291, 7.278, 18.938], [-7.605, 6.695, 18.913], [-3.558, 3.804, 18.897], [3.642, 6.005, 20.679], [-0.586, 9.026, 20.73], [0.373, 5.966, 20.714], [-3.751, 8.878, 20.679], [0.073, 2.526, 20.673], [-4.069, 5.482, 20.732], [-2.67, 2.113, 20.728], [-6.778, 5.013, 20.692], [-1.65, 4.51, 20.736], [-5.786, 7.496, 20.67], [2.034, 4.321, 20.673], [-2.086, 7.221, 20.73], [2.145, 6.286, 22.454], [-2.029, 9.215, 22.518], [-1.36, 2.776, 22.495], [-5.534, 5.71, 22.498], [1.828, 2.89, 22.455], [-2.34, 5.812, 22.533], [0.175, 4.531, 22.495], [-3.986, 7.461, 22.489], [-4.482, 10.178, 22.46], [-0.313, 7.238, 22.53], [-7.639, 6.746, 22.46], [-3.48, 3.776, 22.531], [3.589, 6.087, 24.222], [-0.542, 8.941, 24.322], [0.424, 5.938, 24.289], [-3.778, 8.88, 24.279], [0.106, 2.594, 24.275], [-4.121, 5.438, 24.335], [-2.597, 2.079, 24.28], [-6.848, 5.042, 24.243], [-1.614, 4.556, 24.333], [-5.825, 7.481, 24.243], [2.072, 4.293, 24.264], [-2.134, 7.211, 24.331]]}, "structure_relaxed_in_r2scan": {"lattice_angstrom": [[4.174, 5.904, 0.0], [-8.349, 5.904, 0.0], [4.787, -1.998, 41.25]], "species": ["Ni", "Ni", "Ni", "Ni", "Ni", "Ni", "Si", "Si", "Ni", "Ni", "Si", "Si", "Si", "Ni", "Si", "Si", "Ni", "Ni", "Ni", "Ni", "Ni", "Si", "Ni", "In", "P", "P", "P", "In", "In", "P", "In", "In", "In", "P", "P", "P", "In", "P", "P", "In", "In", "In", "In", "In", "P", "P", "P", "In", "In", "In", "P", "P", "P", "In", "In", "In", "P", "P", "P", "In", "In", "In", "P", "P", "P", "In", "In", "In", "P", "P", "P", "In", "In", "In", "P", "P", "P", "P", "P", "In", "In", "In", "P", "In", "In", "P", "P", "In", "P", "P", "P", "In", "In", "In", "P", "In", "In", "Ni", "P", "P", "P", "Ni", "Ni", "Ni", "Si", "Ni", "Si", "Ni", "Si", "Si", "Ni", "Ni", "Ni", "Ni", "Si", "Ni", "Si", "Si", "Ni", "Ni", "Ni", "Ni", "Si", "Ni", "Ni", "Ni", "Ni", "Si", "Si", "Si", "Si", "Ni", "Ni", "Ni", "Ni", "Ni", "Ni", "Si", "Si", "Si", "Si", "Ni", "Ni", "Ni", "Ni", "Ni", "Ni", "Ni", "Ni", "Ni", "Ni", "Si", "Si", "Si", "Si", "Ni", "Ni", "Ni", "Ni", "Ni", "Ni", "Si", "Si", "Si", "Si", "Ni", "Ni", "Ni", "Ni", "Ni", "Ni", "Ni", "Ni"], "cartesian_positions_angstrom": [[-0.889, 6.296, -15.208], [-2.612, 8.256, -15.18], [1.619, 5.388, -15.218], [-0.505, 3.596, -15.179], [-3.965, 11.567, -15.17], [-0.07, 8.795, -15.198], [-2.15, 1.935, -15.182], [-2.94, 4.843, -15.125], [-4.584, 6.521, -15.128], [-5.148, 9.097, -15.1], [-6.068, 4.665, -15.049], [1.125, 1.926, -15.037], [3.086, 4.888, -13.483], [-0.689, 1.422, -13.524], [-0.723, 4.955, -13.383], [-1.153, 7.983, -13.402], [0.818, 6.986, -13.392], [-6.392, 6.31, -13.353], [-2.464, 3.46, -13.324], [-2.719, 6.191, -13.322], [1.209, 3.606, -13.299], [-4.493, 7.837, -13.236], [-3.158, 9.775, -13.212], [-4.562, 4.754, -12.211], [-6.328, 8.033, -11.836], [-2.673, 7.972, -11.778], [-1.958, 1.709, -11.67], [-8.015, 5.868, -11.403], [0.867, 5.425, -11.322], [-4.248, 4.436, -9.556], [-2.128, 3.021, -9.493], [-6.174, 8.794, -9.358], [-2.124, 8.848, -9.329], [-4.154, 10.404, -9.293], [0.058, 4.356, -9.236], [-2.087, 1.555, -7.348], [-4.178, 5.811, -7.373], [-2.107, 7.322, -7.3], [-6.215, 7.342, -7.283], [0.046, 5.946, -7.262], [-0.02, 0.07, -7.243], [-2.087, 8.855, -5.218], [-6.262, 8.855, -5.218], [-2.087, 2.952, -5.218], [-4.174, 4.428, -5.218], [-4.174, 10.331, -5.218], [0.0, 4.428, -5.218], [-4.174, 5.904, -3.131], [-4.174, 11.807, -3.131], [0.0, 5.904, -3.131], [-2.087, 7.38, -3.131], [-6.262, 7.38, -3.131], [2.087, 7.38, -3.131], [-2.087, 8.855, -1.044], [-6.262, 8.855, -1.044], [-2.087, 2.952, -1.044], [-4.174, 4.428, -1.044], [-4.174, 10.331, -1.044], [0.0, 4.428, -1.044], [-4.174, 5.904, 1.044], [-8.349, 5.904, 1.044], [0.0, 5.904, 1.044], [-2.087, 7.38, 1.044], [-6.262, 7.38, 1.044], [2.087, 7.38, 1.044], [-2.087, 8.855, 3.131], [-6.262, 8.855, 3.131], [-2.087, 2.952, 3.131], [-4.174, 4.428, 3.131], [-4.174, 10.331, 3.131], [0.0, 4.428, 3.131], [-4.174, 5.904, 5.218], [-8.349, 5.904, 5.218], [0.0, 5.904, 5.218], [-2.087, 7.38, 5.218], [-6.262, 7.38, 5.218], [2.087, 7.38, 5.218], [-0.008, 4.409, 7.269], [-4.179, 10.31, 7.278], [-6.266, 8.851, 7.294], [-2.105, 2.944, 7.311], [-2.071, 8.843, 7.335], [-4.166, 4.438, 7.326], [-0.005, 5.918, 9.31], [4.135, 5.899, 9.337], [-6.258, 7.285, 9.3], [2.064, 7.398, 9.431], [-4.141, 5.866, 9.468], [-2.068, 7.401, 9.456], [0.032, 4.244, 11.248], [-4.179, 10.205, 11.323], [-6.221, 8.64, 11.421], [-2.256, 3.064, 11.476], [-1.955, 8.902, 11.578], [-4.185, 4.69, 11.722], [0.486, 5.383, 13.372], [-4.433, 11.383, 13.496], [-3.991, 5.911, 13.598], [-5.968, 7.288, 13.647], [-2.832, 2.087, 13.819], [-2.393, 7.586, 13.827], [-0.458, 7.171, 15.046], [-4.278, 7.73, 15.154], [2.168, 6.349, 15.258], [-2.266, 5.602, 15.205], [-3.674, 3.778, 15.216], [-5.463, 5.401, 15.26], [-7.384, 6.683, 15.344], [1.882, 2.994, 15.339], [-1.416, 2.859, 15.343], [-2.141, 9.148, 15.377], [0.106, 4.405, 15.541], [-4.549, 10.169, 15.691], [-2.007, 7.047, 17.051], [3.658, 6.034, 17.096], [-4.091, 5.541, 17.076], [0.306, 6.06, 17.081], [-0.619, 8.972, 17.078], [-2.69, 2.115, 17.093], [0.01, 2.438, 17.154], [-6.711, 5.005, 17.143], [-5.789, 7.581, 17.196], [-3.611, 8.739, 17.131], [-1.746, 4.501, 17.168], [1.916, 4.413, 17.216], [2.213, 6.381, 18.924], [-1.998, 9.224, 18.929], [-1.479, 2.863, 18.909], [-5.501, 5.748, 18.905], [1.689, 2.905, 18.9], [-2.349, 5.806, 18.935], [0.094, 4.61, 18.915], [-3.934, 7.446, 18.942], [-4.509, 10.095, 18.856], [-0.292, 7.243, 18.958], [-7.623, 6.679, 18.92], [-3.597, 3.812, 18.905], [3.646, 5.947, 20.675], [-0.565, 8.969, 20.733], [0.444, 5.974, 20.713], [-3.683, 8.889, 20.694], [0.016, 2.503, 20.666], [-4.12, 5.479, 20.75], [-2.64, 2.14, 20.726], [-6.755, 5.048, 20.713], [-1.642, 4.574, 20.745], [-5.789, 7.561, 20.7], [2.015, 4.291, 20.677], [-2.095, 7.205, 20.74], [2.191, 6.319, 22.453], [-1.967, 9.264, 22.542], [-1.377, 2.843, 22.508], [-5.564, 5.793, 22.516], [1.747, 2.896, 22.477], [-2.404, 5.822, 22.55], [0.174, 4.571, 22.51], [-3.976, 7.507, 22.501], [-4.509, 10.127, 22.465], [-0.317, 7.188, 22.537], [-7.694, 6.74, 22.474], [-3.495, 3.77, 22.537], [3.573, 6.016, 24.25], [-0.488, 8.864, 24.328], [0.488, 5.934, 24.318], [-3.707, 8.898, 24.297], [0.059, 2.575, 24.292], [-4.175, 5.415, 24.343], [-2.536, 2.073, 24.298], [-6.848, 5.08, 24.256], [-1.606, 4.617, 24.348], [-5.813, 7.534, 24.25], [2.061, 4.241, 24.298], [-2.138, 7.195, 24.35]]}}], "notes_on_the_results": {"notes": ["at electron barriers under 0.09 eV the Fermi level is inside r²SCAN's own conduction band, whose electrons may hold the barrier up", "the search could add or remove atoms at the chemical potentials given, as if from a reservoir, and the interface energy includes what that gained; had the two crystals been their only source, with pure elements left over, the same cells would give 1.50 J/m², or less if those elements reacted in turn"]}, "run_times": ["structure search with the learned potential PET-MAD, 3 runs (173 to 239 atoms): 1,418 to 1,827 s each on 16 vCPUs (AMD EPYC).", "r²SCAN relaxation in our DFT code, 2 runs (173 to 178 atoms): 215 to 269 s each on 16 vCPUs (AMD EPYC, Intel Xeon).", "r²SCAN single point in our DFT code (178 atoms): 886 s on 60 vCPUs (Intel Xeon).", "r²SCAN relaxation in our DFT code (239 atoms): 159 s on 60 vCPUs (AMD EPYC).", "r²SCAN single point in our DFT code, 2 runs (173 to 239 atoms): 167 to 192 s each on 60 vCPUs (AMD EPYC, Intel Xeon)."]}